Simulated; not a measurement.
{"series": "Core levels of the products of the adsorption of HCOOH on hydroxylated HfO₂", "what_changes": "its form and face", "about": "These values are gathered from the members' own records, and the series may have further members that aren't given here. A pair of members is compared in the methods that have both. The methods disagree on it if two put it in opposite orders, each by more than any stated margin, and it's otherwise too close to tell if one is within that margin. Signs are counted likewise. A percentage is null where the mean size is within the margin. Agreement between methods doesn't show that they're right.", "quantities": [{"quantity": "O 1s binding energy from the clean face's vacuum level, in eV", "methods_and_checks": ["Plane-wave PAW DFT in VASP 6.6.1, as the difference of total energies with and without a core hole, corrected on a surface for the hole's periodic images. Each functional takes the same structure, which r²SCAN+rVV10 in our DFT code relaxed, mostly from a learned potential's proposal. Each element's binding energies are tied to one measured line, so the functionals' agreement on their size shows little, and it's their changes between members that test them. The runs have a frozen core, and on our test molecules r²SCAN's 2p shifts of Al, Si, P and S were on average 6 to 7% larger than all-electron PySCF's, by up to 0.6 eV, and some metals' were off by as large a share or more. A small shift whose initial- and final-state parts nearly cancel can be off by a larger one. A member with unlike atoms of an element gives the sort that its note names. Unless the quantity names an element, that atom can be of another element from one member to the next, as the one that binds comes first. Outside metals each face has its own zero, its vacuum level, so a change of binding energy between faces includes that of their potentials, and spectra wouldn't show it as it stands. Members can differ in their site and coverage, and their own records have the known errors."], "members": [{"member": "hydroxylated monoclinic HfO₂(-111), with 2.3 terminal OH and 2.3 bridging OH per nm²", "note": "1s of O in CHO2, bonded to C, and to Hf of the surface; its sort is unchecked against measurements", "r²SCAN": 537.49, "HSE06": 537.46, "PBEsol": 537.5}, {"member": "hydroxylated monoclinic HfO₂(001), with 7.6 bridging OH per nm²", "note": "1s of O in CHO2, bonded to C, and to Hf of the surface; its sort is unchecked against measurements", "r²SCAN": 537.07, "HSE06": 537.04, "PBEsol": 537.13}, {"member": "amorphous HfO₂ with 6.7 OH per nm²", "note": "1s of O in CHO2, bonded to C, and to Hf of the surface; its sort is unchecked against measurements", "r²SCAN": 536.32, "HSE06": 536.28, "PBEsol": 536.38}], "agreement": {"margin": 0.1, "all methods": {"on_each_member's_sign": {"agree": 3, "disagree": 0}, "on_each_pair's_order": {"agree": 3, "disagree": 0}}, "HSE06 against r²SCAN": {"on_each_member's_sign": {"agree": 3, "disagree": 0}, "on_each_pair's_order": {"agree": 3, "disagree": 0}, "mean_difference": -0.0333, "mean_absolute_difference_as_percent_of_the_mean_size": 0.0, "mean_absolute_difference_in_changes_between_members_as_percent_of_their_mean_size": 0.9}, "PBEsol against r²SCAN": {"on_each_member's_sign": {"agree": 3, "disagree": 0}, "on_each_pair's_order": {"agree": 3, "disagree": 0}, "mean_difference": 0.0433, "mean_absolute_difference_as_percent_of_the_mean_size": 0.0, "mean_absolute_difference_in_changes_between_members_as_percent_of_their_mean_size": 4.3}}}, {"quantity": "shift from free HCOOH's O bonded to C, in eV", "methods_and_checks": ["Plane-wave PAW DFT in VASP 6.6.1, as the difference of total energies with and without a core hole, corrected on a surface for the hole's periodic images. Each functional takes the same structure, which r²SCAN+rVV10 in our DFT code relaxed, mostly from a learned potential's proposal. Each element's binding energies are tied to one measured line, so the functionals' agreement on their size shows little, and it's their changes between members that test them. The runs have a frozen core, and on our test molecules r²SCAN's 2p shifts of Al, Si, P and S were on average 6 to 7% larger than all-electron PySCF's, by up to 0.6 eV, and some metals' were off by as large a share or more. A small shift whose initial- and final-state parts nearly cancel can be off by a larger one. A member with unlike atoms of an element gives the sort that its note names. Unless the quantity names an element, that atom can be of another element from one member to the next, as the one that binds comes first. Outside metals each face has its own zero, its vacuum level, so a change of binding energy between faces includes that of their potentials, and spectra wouldn't show it as it stands. Members can differ in their site and coverage, and their own records have the known errors."], "members": [{"member": "hydroxylated monoclinic HfO₂(-111), with 2.3 terminal OH and 2.3 bridging OH per nm²", "note": "1s of O in CHO2, bonded to C, and to Hf of the surface; counted from free HCOOH's O bonded to C; its sort is unchecked against measurements", "r²SCAN": -1.39, "HSE06": -1.41, "PBEsol": -1.46}, {"member": "hydroxylated monoclinic HfO₂(001), with 7.6 bridging OH per nm²", "note": "1s of O in CHO2, bonded to C, and to Hf of the surface; counted from free HCOOH's O bonded to C; its sort is unchecked against measurements", "r²SCAN": -1.81, "HSE06": -1.83, "PBEsol": -1.83}, {"member": "amorphous HfO₂ with 6.7 OH per nm²", "note": "1s of O in CHO2, bonded to C, and to Hf of the surface; counted from free HCOOH's O bonded to C; its sort is unchecked against measurements", "r²SCAN": -2.56, "HSE06": -2.59, "PBEsol": -2.58}], "agreement": {"margin": 0.1, "all methods": {"on_each_member's_sign": {"agree": 3, "disagree": 0}, "on_each_pair's_order": {"agree": 3, "disagree": 0}}, "HSE06 against r²SCAN": {"on_each_member's_sign": {"agree": 3, "disagree": 0}, "on_each_pair's_order": {"agree": 3, "disagree": 0}, "mean_difference": -0.0233, "mean_absolute_difference_as_percent_of_the_mean_size": 1.2, "mean_absolute_difference_in_changes_between_members_as_percent_of_their_mean_size": 0.9}, "PBEsol against r²SCAN": {"on_each_member's_sign": {"agree": 3, "disagree": 0}, "on_each_pair's_order": {"agree": 3, "disagree": 0}, "mean_difference": -0.0367, "mean_absolute_difference_as_percent_of_the_mean_size": 1.9, "mean_absolute_difference_in_changes_between_members_as_percent_of_their_mean_size": 4.3}}}, {"quantity": "C 1s binding energy from the clean face's vacuum level, in eV", "methods_and_checks": ["Plane-wave PAW DFT in VASP 6.6.1, as the difference of total energies with and without a core hole, corrected on a surface for the hole's periodic images. Each functional takes the same structure, which r²SCAN+rVV10 in our DFT code relaxed, mostly from a learned potential's proposal. Each element's binding energies are tied to one measured line, so the functionals' agreement on their size shows little, and it's their changes between members that test them. The runs have a frozen core, and on our test molecules r²SCAN's 2p shifts of Al, Si, P and S were on average 6 to 7% larger than all-electron PySCF's, by up to 0.6 eV, and some metals' were off by as large a share or more. A small shift whose initial- and final-state parts nearly cancel can be off by a larger one. A member with unlike atoms of an element gives the sort that its note names. Unless the quantity names an element, that atom can be of another element from one member to the next, as the one that binds comes first. Outside metals each face has its own zero, its vacuum level, so a change of binding energy between faces includes that of their potentials, and spectra wouldn't show it as it stands. Members can differ in their site and coverage, and their own records have the known errors."], "members": [{"member": "hydroxylated monoclinic HfO₂(-111), with 2.3 terminal OH and 2.3 bridging OH per nm²", "note": "1s of C in CHO2, bonded to H and 2 O; its own record has a doubt; its sort is unchecked against measurements. Its energy was slow to settle, probably as electrons drifted into a level that the hole pulls down, so every functional's value may include some or all of that transfer.", "r²SCAN": 293.92, "HSE06": 294.25, "PBEsol": 293.68}, {"member": "hydroxylated monoclinic HfO₂(001), with 7.6 bridging OH per nm²", "note": "1s of C in CHO2, bonded to H and 2 O; its own record has a doubt; its sort is unchecked against measurements. Its energy was slow to settle, probably as electrons drifted into a level that the hole pulls down, so every functional's value may include some or all of that transfer.", "r²SCAN": 293.66, "HSE06": 293.93, "PBEsol": 293.48}, {"member": "amorphous HfO₂ with 6.7 OH per nm²", "note": "1s of C in CHO2, bonded to H and 2 O; its own record has a doubt; its sort is unchecked against measurements. Its energy was slow to settle, probably as electrons drifted into a level that the hole pulls down, so every functional's value may include some or all of that transfer.", "r²SCAN": 292.93, "HSE06": 293.23, "PBEsol": 292.74}], "agreement": {"margin": 0.1, "all methods": {"on_each_member's_sign": {"agree": 3, "disagree": 0}, "on_each_pair's_order": {"agree": 3, "disagree": 0}}, "HSE06 against r²SCAN": {"on_each_member's_sign": {"agree": 3, "disagree": 0}, "on_each_pair's_order": {"agree": 3, "disagree": 0}, "mean_difference": 0.3, "mean_absolute_difference_as_percent_of_the_mean_size": 0.1, "mean_absolute_difference_in_changes_between_members_as_percent_of_their_mean_size": 6.1}, "PBEsol against r²SCAN": {"on_each_member's_sign": {"agree": 3, "disagree": 0}, "on_each_pair's_order": {"agree": 3, "disagree": 0}, "mean_difference": -0.203, "mean_absolute_difference_as_percent_of_the_mean_size": 0.1, "mean_absolute_difference_in_changes_between_members_as_percent_of_their_mean_size": 6.1}}}, {"quantity": "shift from free HCOOH's C bonded to H and 2 O, in eV", "methods_and_checks": ["Plane-wave PAW DFT in VASP 6.6.1, as the difference of total energies with and without a core hole, corrected on a surface for the hole's periodic images. Each functional takes the same structure, which r²SCAN+rVV10 in our DFT code relaxed, mostly from a learned potential's proposal. Each element's binding energies are tied to one measured line, so the functionals' agreement on their size shows little, and it's their changes between members that test them. The runs have a frozen core, and on our test molecules r²SCAN's 2p shifts of Al, Si, P and S were on average 6 to 7% larger than all-electron PySCF's, by up to 0.6 eV, and some metals' were off by as large a share or more. A small shift whose initial- and final-state parts nearly cancel can be off by a larger one. A member with unlike atoms of an element gives the sort that its note names. Unless the quantity names an element, that atom can be of another element from one member to the next, as the one that binds comes first. Outside metals each face has its own zero, its vacuum level, so a change of binding energy between faces includes that of their potentials, and spectra wouldn't show it as it stands. Members can differ in their site and coverage, and their own records have the known errors."], "members": [{"member": "hydroxylated monoclinic HfO₂(-111), with 2.3 terminal OH and 2.3 bridging OH per nm²", "note": "1s of C in CHO2, bonded to H and 2 O; counted from free HCOOH's C bonded to H and 2 O; its own record has a doubt; its sort is unchecked against measurements. Its energy was slow to settle, probably as electrons drifted into a level that the hole pulls down, so every functional's value may include some or all of that transfer.", "r²SCAN": -1.8, "HSE06": -1.66, "PBEsol": -1.91}, {"member": "hydroxylated monoclinic HfO₂(001), with 7.6 bridging OH per nm²", "note": "1s of C in CHO2, bonded to H and 2 O; counted from free HCOOH's C bonded to H and 2 O; its own record has a doubt; its sort is unchecked against measurements. Its energy was slow to settle, probably as electrons drifted into a level that the hole pulls down, so every functional's value may include some or all of that transfer.", "r²SCAN": -2.06, "HSE06": -1.99, "PBEsol": -2.11}, {"member": "amorphous HfO₂ with 6.7 OH per nm²", "note": "1s of C in CHO2, bonded to H and 2 O; counted from free HCOOH's C bonded to H and 2 O; its own record has a doubt; its sort is unchecked against measurements. Its energy was slow to settle, probably as electrons drifted into a level that the hole pulls down, so every functional's value may include some or all of that transfer.", "r²SCAN": -2.79, "HSE06": -2.68, "PBEsol": -2.85}], "agreement": {"margin": 0.1, "all methods": {"on_each_member's_sign": {"agree": 3, "disagree": 0}, "on_each_pair's_order": {"agree": 3, "disagree": 0}}, "HSE06 against r²SCAN": {"on_each_member's_sign": {"agree": 3, "disagree": 0}, "on_each_pair's_order": {"agree": 3, "disagree": 0}, "mean_difference": 0.107, "mean_absolute_difference_as_percent_of_the_mean_size": 4.8, "mean_absolute_difference_in_changes_between_members_as_percent_of_their_mean_size": 7.1}, "PBEsol against r²SCAN": {"on_each_member's_sign": {"agree": 3, "disagree": 0}, "on_each_pair's_order": {"agree": 3, "disagree": 0}, "mean_difference": -0.0733, "mean_absolute_difference_as_percent_of_the_mean_size": 3.3, "mean_absolute_difference_in_changes_between_members_as_percent_of_their_mean_size": 6.1}}}, {"quantity": "shift from the substrate's own line, of a surface atom that the species has changed, in eV", "methods_and_checks": ["Plane-wave PAW DFT in VASP 6.6.1, as the difference of total energies with and without a core hole, corrected on a surface for the hole's periodic images. Each functional takes the same structure, which r²SCAN+rVV10 in our DFT code relaxed, mostly from a learned potential's proposal. Each element's binding energies are tied to one measured line, so the functionals' agreement on their size shows little, and it's their changes between members that test them. The runs have a frozen core, and on our test molecules r²SCAN's 2p shifts of Al, Si, P and S were on average 6 to 7% larger than all-electron PySCF's, by up to 0.6 eV, and some metals' were off by as large a share or more. A small shift whose initial- and final-state parts nearly cancel can be off by a larger one. A member with unlike atoms of an element gives the sort that its note names. Unless the quantity names an element, that atom can be of another element from one member to the next, as the one that binds comes first. Outside metals each face has its own zero, its vacuum level, so a change of binding energy between faces includes that of their potentials, and spectra wouldn't show it as it stands. Members can differ in their site and coverage, and their own records have the known errors."], "members": [{"member": "hydroxylated monoclinic HfO₂(-111), with 2.3 terminal OH and 2.3 bridging OH per nm²", "note": "4f7/2 of surface Hf bonded to 6 O, and to O of the species; its sort is unchecked against measurements", "r²SCAN": 0.16, "HSE06": 0.17, "PBEsol": 0.15}, {"member": "hydroxylated monoclinic HfO₂(001), with 7.6 bridging OH per nm²", "note": "4f7/2 of surface Hf bonded to 6 O, and to O of the species; its sort is unchecked against measurements", "r²SCAN": 0.42, "HSE06": 0.45, "PBEsol": 0.4}, {"member": "amorphous HfO₂ with 6.7 OH per nm²", "note": "4f7/2 of surface Hf bonded to 6 O, and to O of the species; its sort is unchecked against measurements", "r²SCAN": 0.2, "HSE06": 0.21, "PBEsol": 0.19}], "agreement": {"margin": 0.1, "all methods": {"on_each_member's_sign": {"agree": 3, "disagree": 0}, "on_each_pair's_order": {"agree": 2, "disagree": 0, "too_close_to_tell": 1}}, "HSE06 against r²SCAN": {"on_each_member's_sign": {"agree": 3, "disagree": 0}, "on_each_pair's_order": {"agree": 2, "disagree": 0, "too_close_to_tell": 1}, "mean_difference": 0.0167, "mean_absolute_difference_as_percent_of_the_mean_size": 6.4, "mean_absolute_difference_in_changes_between_members_as_percent_of_their_mean_size": 7.7}, "PBEsol against r²SCAN": {"on_each_member's_sign": {"agree": 3, "disagree": 0}, "on_each_pair's_order": {"agree": 2, "disagree": 0, "too_close_to_tell": 1}, "mean_difference": -0.0133, "mean_absolute_difference_as_percent_of_the_mean_size": 5.1, "mean_absolute_difference_in_changes_between_members_as_percent_of_their_mean_size": 3.8}}}]}